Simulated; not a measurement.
{"formula": "Zn2SiO4", "space_group": "I-42d", "property": "point defect", "of": {"defect": "interstitial H"}, "method": {"name": "DD-RSH-CAM supercell at one k-point, with the atoms held where r²SCAN left them after a search in PBEsol, and corrected for its size", "program": "VASP 6.6.1, with our DFT code for the band gap and the permittivities, and pydefect 0.10.1 for the correction", "known_error": "Hydrogen's levels were 0.13 eV from measured ones on average in eight semiconductors, though in wide gaps it came out deep where a shallow state is also seen."}, "notes": ["Charges from +1 to −1 were calculated, in a supercell of 56 atoms whose images lie 9.5 Å apart. There, at one mean-value k-point, away from Γ, VASP relaxed ten defect structures with PBEsol, and then, with r²SCAN, the best at each charge that the defect held. A relaxation stops, often at its first step in the second functional, once it is predicted to gain under 4 meV more in the first or 8 meV in the second, and that gain is counted. One that runs out of steps may have up to 50 meV left. The size correction (after Kumagai and Oba) uses a static permittivity of 8.8 to 9.0 by axis.", "Only its likeliest places were calculated, so a lower one may have been missed. Only the nearest neighbours are listed, so longer bonds may be left out.", "In our tests on nine oxides of Zn, Cd or main-group metals, DD-RSH-CAM's gap was always wider than the measured one, by 0.7 eV on average. So this gap may be too wide, and levels may lie nearer one edge or both than is given.", "The remaining notes are on the crystal's structure and ground state.", "The measured crystal that matches it was made under high pressure, and may be only metastable at normal pressure.", "A real form can lie above another if it is made at high pressure or temperature. DFT can also misrank two forms, as r²SCAN puts rutile above anatase, and hcp Co above bcc.", "The gap in r²SCAN is typically 20 to 30% too narrow, by our tests."], "caution": "The crystal's structure or ground state is in some doubt; see the notes after the results.", "structure": {"cell": {"a": 7.013, "c": 6.441}, "sites": [["Zn", "8d", 0.3438, 0.25, 0.125], ["Si", "4a", 0, 0, 0], ["O", "16e", 0.0151, 0.693, 0.3921]], "relaxed_in": "r²SCAN", "starting_structure": "a measured one from the Crystallography Open Database"}, "values": {"host_band_gap_eV": 6.82, "stable_charges": [1, -1], "transition_levels": [{"charges": "+1/-1", "above_valence_band_eV": 5.62, "below_conduction_band_eV": 1.2}]}, "ground_state": {"method": "r²SCAN", "program": "our DFT code", "energy_above_hull_meV_per_atom": 16, "magnetic_order": "none"}, "notes_on_the_results": {"notes": ["VASP then ran DD-RSH-CAM on three of the defect's structures and on the perfect cell, with the atoms held. Those are the states that were stable in r²SCAN or might become so, and the hybrid hasn't tested any other charge. The valence-band top is the perfect cell's highest level, moved by r²SCAN's step from its k-point to the true top, and the gap of 6.8 eV is DD-RSH-CAM's by our DFT code. DD-RSH-CAM's share of exact exchange falls from 100% at short range to 31% at long range, which is the inverse of the crystal's electronic permittivity, and is half way between at 0.3 Å.", "As the Fermi level rises through the gap, the defect's charge goes from +1 to −1. (+1/−1) lies 5.62 eV above the valence-band top and 1.20 eV below the conduction-band bottom. It takes more than one electron at once (negative U), and there the charge 0 lies 1.14 eV higher by a hydrogen-like estimate.", "Counting from the valence-band top, the study from r²SCAN's energies, in HSE06's gap of 4.7 eV, has (+1/−1) at 4.05 eV. That puts (+1/−1) 0.69 eV below HSE06's conduction-band bottom.", "At a charge of +1, it has 1 O at 1.06 Å. At a charge of −1, it has 4 Zn at 1.99 to 2.03 Å and 3 O at 2.43 Å.", "The remaining notes are on the crystal's structure and ground state.", "The crystal lies 16 meV per atom above another structure of this formula, a measured one (COD 9007627) in space group R-3."]}, "run_times": {"this_property": ["Our DFT code, r²SCAN DFPT permittivity and Born charges with their ground state (14 atoms, 4×4×4 k-mesh, further k-points of its own for the field's response): 10 s on 16 vCPUs (AMD EPYC).", "Our DFT code, RPA@r²SCAN dielectric matrix at one q-point with its ground state (14 atoms, 4 k-points, 661 empty bands, 150 eV screening cutoff): 16 s on 16 vCPUs (AMD EPYC).", "Our DFT code, DD-RSH-CAM single point (14 atoms, 32 k-points): 24 s on 16 vCPUs (AMD EPYC).", "Our DFT code, DD-RSH-CAM's screened stand-in single point with band energies (14 atoms, 32 k-points, bands at 1 k-point): 30 s on 16 vCPUs (AMD EPYC).", "Our DFT code, r²SCAN single point (14 atoms, 4×4×4 k-mesh): 8 s on 4 vCPUs (AMD EPYC).", "Our DFT code, HSE06 single point with band energies (14 atoms, 32 k-points, bands at 1 k-point): 18 s on 16 vCPUs (AMD EPYC).", "Our DFT code, r²SCAN single point with band energies (14 atoms, 5×5×5 k-mesh, bands at 4 k-points): 11 s on 4 vCPUs (AMD EPYC).", "Our DFT code, r²SCAN DFPT Γ-point phonons, permittivity and Born charges with their ground state (14 atoms, 4×4×4 k-mesh, further k-points of its own for the field's response): 22 s on 16 vCPUs (AMD EPYC).", "pydefect, finite-size charge corrections, 12 runs: 2 to 3 s each on 4 vCPUs (Intel Xeon), summing to 31 s.", "Its runs, timed or not, include those on the perfect crystal, and the semilocal search for the defect's structures."]}}